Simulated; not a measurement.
{"formula": "Bi2TeI", "space_group": "R-3m", "property": "Seebeck coefficient against doping and temperature", "of": {"carriers": "holes"}, "method": {"name": "Boltzmann equation at a constant relaxation time, on HSE06's bands with spin–orbit coupling, as our own script fitted them to its levels and r²SCAN's", "program": "The DFT code and BoltzTraP2 26.3.1", "known_error": "In our tests on five undoped semimetals at 300 K, it had the wrong sign in two, and missed the measured coefficients by 8 to 79 μV/K, while it gave another, Fe₂VAl, a false gap of about 1 eV. In later tests with the DFT code on ScAs and WSi₂, whose bands overlap by over 1 eV, it had the right signs, and missed their small coefficients by up to 7 μV/K. In our tests on 16 doped crystals with gaps under 1 eV in r²SCAN, it missed 66 measured coefficients by 20 μV/K in the median, and nine in ten by under 70. Our checks add no k-points between the lines that a note describes, so a value can occasionally be off by several times what they show, above all where many bands cross near an edge, as in a supercell."}, "notes": ["Each mass is that of one parabolic band with as many holes and the same conductivity or Seebeck coefficient. Those are of the holes alone, and count the undoped crystal's own among them. The Seebeck mass is null where no such band was found.", "While one sign of carrier conducts, the coefficient depends on how the relaxation time changes with energy, and not on its length. The second set of values has scattering in proportion to the density of states, which in doped crystals missed measurements by more, nearly always falling short, and sometimes had the wrong sign. Among undoped semimetals it had the measured sign in CoSi, NbP, NbAs, TaAs and ScAs, but on r²SCAN's bands not in Fe₂VAl.", "Doping only moves the Fermi level in the static crystal's bands, which is crude at 10²¹ per cm³. Phonon drag and polarons are left out, and whether the crystal can be so doped or so heated isn't calculated.", "The remaining notes are on the crystal's structure and ground state.", "Without spin–orbit coupling, the gap in r²SCAN+rVV10 of a compound of Pb, Bi or Po can be far wider than the real one, as it is in PbTe and Bi₂Te₃.", "With spin–orbit coupling a gap in r²SCAN+rVV10 is usually too narrow, so it needn't be nearer the real one than the gap without."], "caution": "Some of these results are doubtful; see the notes after them.", "structure": {"cell": {"a": 4.374, "c": 55.272}, "sites": [["Bi", "6c", 0, 0, 0.0585], ["Bi", "6c", 0, 0, 0.1818], ["Te", "6c", 0, 0, 0.3055], ["I", "6c", 0, 0, 0.4296]], "relaxed_in": "r²SCAN+rVV10", "starting_structure": "a calculated one from the Materials Project"}, "values": {"net_doping_per_cm3": [1e+18, 1e+19, 1e+20, 1e+21], "seebeck_coefficient_microvolt_per_K": {"300 K": [10, 15, 55, -1], "600 K": [13, 15, 35, 15], "900 K": [10, 11, 25, 33]}, "seebeck_coefficient_with_scattering_by_density_of_states_microvolt_per_K": {"300 K": [-65, -62, -12, -1], "600 K": [-33, -32, -15, 18], "900 K": [-12, -11, -2, 31]}, "seebeck_coefficient_by_axis_microvolt_per_K": {"a": {"300 K": [5, 11, 53, -1], "600 K": [12, 14, 35, 16], "900 K": [12, 14, 27, 34]}, "c": {"300 K": [118, 114, 79, -10], "600 K": [24, 26, 40, -26], "900 K": [-49, -47, -28, -24]}}, "conductivity_over_relaxation_time_1e18_per_ohm_m_s": {"300 K": [8.8, 8.8, 10, 26], "600 K": [12, 12, 13, 25], "900 K": [15, 15, 15, 25]}, "conductivity_over_relaxation_time_by_axis_1e18_per_ohm_m_s": {"a": {"300 K": [13, 13, 14, 38], "600 K": [18, 18, 19, 37], "900 K": [21, 21, 22, 37]}, "c": {"300 K": [1.2, 1.2, 1.8, 1.4], "600 K": [1.4, 1.4, 1.6, 1.5], "900 K": [1.8, 1.8, 1.8, 1.6]}}, "undoped_seebeck_coefficient_microvolt_per_K": {"300 K": 10, "600 K": 12, "900 K": 10}, "undoped_seebeck_coefficient_with_scattering_by_density_of_states_microvolt_per_K": {"300 K": -66, "600 K": -33, "900 K": -12}, "undoped_seebeck_coefficient_by_axis_microvolt_per_K": {"a": {"300 K": 5, "600 K": 12, "900 K": 12}, "c": {"300 K": 118, "600 K": 23, "900 K": -49}}, "undoped_conductivity_over_relaxation_time_1e18_per_ohm_m_s": {"300 K": 8.8, "600 K": 12, "900 K": 15}, "undoped_conductivity_over_relaxation_time_by_axis_1e18_per_ohm_m_s": {"a": {"300 K": 13, "600 K": 18, "900 K": 21}, "c": {"300 K": 1.2, "600 K": 1.4, "900 K": 1.8}}, "undoped_carriers_of_each_sign_per_cm3": {"300 K": 5.7e+19, "600 K": 1.1e+20, "900 K": 1.6e+20}, "fermi_level_below_the_valence_band_top_eV": {"300 K": [0.02, 0.02, 0.05, 0.29], "600 K": [0.01, 0.01, 0.04, 0.29], "900 K": [0.0, 0.0, 0.03, 0.29]}, "conductivity_mass_in_electron_masses": {"300 K": [0.41, 0.42, 0.46, 1.1], "600 K": [0.57, 0.58, 0.6, 1.1], "900 K": [0.7, 0.7, 0.72, 1.1]}, "seebeck_mass_in_electron_masses": {"300 K": [1.4, 1.4, 1.3, null], "600 K": [1.0, 1.0, 0.99, 0.27], "900 K": [0.84, 0.84, 0.8, 0.45]}, "highest_power_factor_over_relaxation_time_1e10_W_per_m_K2_s": {"300 K": 5.0, "600 K": 4.4, "900 K": 3.9}, "doping_at_that_power_factor_per_cm3": {"300 K": 2e+20, "600 K": 4e+20, "900 K": 5e+20}, "seebeck_coefficient_at_that_power_factor_microvolt_per_K": {"300 K": 60, "600 K": 51, "900 K": 45}, "overlap_of_these_bands_eV": 0.04}, "ground_state": {"method": "r²SCAN+rVV10", "program": "dft", "energy_above_hull_meV_per_atom": 20, "magnetic_order": "none"}, "notes_on_the_results": {"notes": ["The bands are r²SCAN's, corrected by a fit to HSE06's own levels at 34 k-points. Near the edges the fit misses a point that is left out of it by about 7 meV, on average.", "The bands have an overlap of 0.04 eV. A narrow gap or an overlap can change much with the method, and these results with it. HSE06 was made self-consistent on a thin k-mesh, which can widen a narrow gap by about 0.05 eV.", "The sums count the calculated bands' states within 1.2 eV of the band edges, with BoltzTraP2's limit on the Fermi function's argument (fd._FD_XMAX) set to 60. For the second set, our script finds the mean squared velocity at each energy in bins of 0.005 meV, on up to eight randomly shifted k-meshes.", "BoltzTraP2 interpolated the bands from 1,363 k-points that symmetry leaves distinct, and misses further points near the edges by about 1 meV. The crystal's lattice planes lie up to 18.4 Å apart, so each k-point near a band edge was put on a line of 16 across the zone, at right angles to those planes. As a check, the sums were repeated with lines of half as many, and with a Fourier series that is smoother from one line to the next, and on a coarser mesh of the interpolated bands, each time with other random shifts. That changes the given tables of Seebeck coefficients and conductivities by 2% or less, with a coefficient's size taken as at least 86 μV/K and at most 500.", "The undoped crystal's own electrons and holes change the coefficient by 10 μV/K or more up to 10²⁰ per cm³ at 300 K, up to 10²⁰ at 600 K and up to 10²⁰ at 900 K, and the second set's often at heavier doping and lower temperature too. Those values hang on the overlap, and on giving electrons and holes the same relaxation time.", "The undoped values hang on the overlap, and the coefficient above all on the assumption that electrons and holes have the same relaxation time. At 300, 600 and 900 K the two sets disagree even in its sign, so the bands alone don't settle it.", "The values without an axis are for grains of all orientations side by side. It can conduct under 5% as well along c as it does at best, so the coefficient there is of little use, and a few carriers of the other sign can set it.", "The highest power factor is sought among the dopings of 10¹⁷ to 10²¹ per cm³ that give the coefficient the carriers' own sign, and leave the Fermi level within 0.5 eV of the overlap. At 300, 600 and 900 K its coefficient is under 100 μV/K in size, so the carriers' own conduction of heat would leave a poor thermoelectric.", "The remaining notes are on the crystal's structure and ground state.", "Spin–orbit coupling takes the ground state's density of states at the Fermi level from 0.00 to 0.11 per eV per atom."]}, "run_times": {"this_property": ["r²SCAN single point, 2 runs (8 atoms): 9 s (169 k-points) and 11 s (49 k-points) on 4 vCPUs (AMD EPYC).", "r²SCAN single point with band energies, 3 runs (8 atoms, 100 k-points): from 10 s (bands at 17 k-points) to 32 s (bands at 56 k-points) on 4 vCPUs (AMD EPYC), summing to 53 s.", "r²SCAN+SOC single point with band energies, 9 runs (8 atoms, 100 k-points): from 9 s (bands at 4 k-points) to 47 s (bands at 109 k-points) on 16 vCPUs (AMD EPYC), summing to 3.4 min.", "Gaussian-process model of a hybrid's correction to the bands, 3 runs: 1 s each on 4 vCPUs (AMD EPYC), summing to 3 s.", "HSE06+SOC single point with band energies, 2 runs (8 atoms, 16 k-points, light settings): 2.2 min (bands at 12 k-points) and 2.3 min (bands at 18 k-points) on 16 vCPUs (AMD EPYC).", "r²SCAN+SOC single point with band energies, 10 runs (8 atoms, 100 k-points): from 24 s (bands at 105 k-points) to 4.0 min (bands at 106 k-points) on 16 vCPUs (Intel Xeon), summing to 15 min.", "BoltzTraP2, band interpolation and Boltzmann transport, 4 runs (8 atoms, 6 bands): from 34 s (691 irreducible k-points) to 61 s (1,363 irreducible k-points) on 4 vCPUs (AMD EPYC), summing to 3.1 min.", "Together these used 6.3 vCPU-hours."]}}